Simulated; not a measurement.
{"formula": "Sr2Ir4GaSn3", "space_group": "P-4m2", "property": "optical response and colour of a metal", "method": {"name": "r²SCAN", "program": "dft", "known_error": "In our tests on 21 metals, its reflectance near 633 nm missed the measured one by 4 percentage points in the median, but by 19 to 28 in copper, TiN and AuAl₂, and in an earlier test by 38 in VN."}, "notes": ["The spectrum is that of independent particles, without local fields or spin–orbit coupling. The free electrons' damping isn't calculated, but taken as 0.1 eV. The transitions between bands are smeared by 0.1 eV, and their lifetimes, which would smooth peaks and dips, are left out.", "A reflectance is a flat surface's at normal incidence, and the colour is that of its mirror reflection in daylight. They and ε are means over polarisations. The film is free-standing and has that mean ε, and the sunlight is AM1.5G. The sphere is far smaller than the wavelength, and a value for a range is a mean over photon energy.", "The lowest plasmon is taken as the first energy at which ε₁ rises through zero with an ε₂ under 2, or under 5 if that zero is sharp. The strongest peak of energy loss can lie far higher. Over 8 eV ε₁ often grazes zero, so the plasmon can be many eV wide, and another zero could have counted. Its energy hasn't been tested against measurement."], "structure": {"cell": {"a": 4.44, "c": 10.897}, "sites": [["Sr", "2g", 0, 0.5, 0.2501], ["Ir", "1a", 0, 0, 0], ["Ir", "1b", 0.5, 0.5, 0], ["Ir", "2g", 0, 0.5, 0.6262], ["Ga", "1c", 0.5, 0.5, 0.5], ["Sn", "1d", 0, 0, 0.5], ["Sn", "2g", 0, 0.5, 0.8698]], "relaxed_in": "r²SCAN", "starting_structure": "a calculated one from the Alexandria database"}, "values": {"unscreened_plasma_energy_of_free_electrons_eV": 3.78, "least_unscreened_plasma_energy_over_polarisations_eV": 2.8, "polarisation_of_plasmon_and_onset": "across c", "lowest_plasmon_eV": 12.92, "interband_onset_eV": null, "reflectance_percent": {"450 nm": 53, "550 nm": 54, "633 nm": 55, "650 nm": 57}, "permittivity_at_633_nm": {"ε1": -3.5, "ε2": 17}, "interband_ε2": {"0.5 eV": 60, "0.75 eV": 52, "1 eV": 38, "1.25 eV": 25, "1.5 eV": 21, "2 eV": 16, "3 eV": 8.4, "5 eV": 5.0}, "plasmonic_quality_−ε1/ε2_at_633_nm": 0.21, "colour_CIELAB": {"L*": 79, "a*": -1, "b*": 2, "C*": 2}, "sunlight_absorbed_by_an_opaque_piece_percent": 41, "daylight_through_a_10_nm_film_percent": 28, "width_of_hyperbolic_range_eV": 0.0, "absorption_of_a_small_sphere_in_water_um2_per_um3": {"400 to 700 nm": 22, "700 to 1350 nm": 5.6}, "mean_interband_ε2_from_800_to_2500_nm": 38}, "ground_state": {"method": "r²SCAN", "program": "dft", "energy_above_hull_meV_per_atom": 23, "magnetic_order": "none"}, "notes_on_the_results": {"notes": ["The free electrons' plasma energy is 3.78 eV (4.2 across c and 2.8 along c). The plasmon is given for light polarised across c, where the crystal conducts best. That polarisation's ε₁ first rises through zero at 1.34 eV, but with an ε₂ of 24 that is too damped to count as a plasmon. The lowest zero that is sharp, or has little loss, is the plasmon at 12.92 eV.", "Up to 8 eV, the mean ε₂ of the transitions between bands has a local peak of 61 at 0.6 eV. For light polarised across c, the ε₂ of the transitions between bands is already over 1 at 0.3 eV, the lowest energy that is looked at, so no onset is given. A clear window, in which it stays under 1 just above the plasmon, is looked for only where the plasmon lies under 5 eV.", "Between 0.5 and 5 eV, a small sphere of it in water absorbs with its most prominent peak at 4.12 eV, where its cross-section for each volume is 62 μm² per μm³ and ε is −1.2 + 5.2i for the polarisation that absorbs most. The sphere's plasmon needs ε₁ near −3.5 and a small ε₂.", "From 3.66 eV to 4.43 eV, ε₁ is negative for one polarisation and positive for another, and that is the widest of several such stretches. But to count as hyperbolic it has to be larger in size than ε₂ in both, and no such range is 0.05 eV wide. Within that stretch it comes nearest at 4.07 eV, where ε is −1.3 + 5.3i across c and 1.2 + 4.8i along c."]}, "run_times": {"this_property": ["r²SCAN single point with independent-particle optics (10 atoms, 294 k-points, 147-point k-mesh for the optics, 168 bands, k·p interpolation between the k-points): 2.2 min on 4 vCPUs (AMD EPYC)."]}}